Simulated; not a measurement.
{"formula": "Ni3CoS4", "space_group": "P-43m", "property": "magnetic ground state among collinear orders", "method": {"name": "r²SCAN", "program": "dft", "known_error": "On metals of V to Ni other than oxides and halides in our tests, it told rightly whether a magnet has a net moment or is an antiferromagnet in 82 of 96, made strong magnets' net moments 14% too large on average, and gave moments to 13 of 22 that have no magnetic order. Its competing phases and elements may have used any of our builds. Put on one zero, their energies agreed within 0.13 meV per atom in nine of ten, but about one magnetic run in fifty ended in another state."}, "notes": ["The moments are spins alone, and a site's is that within a sphere whose radius is about 0.4 of its atom's shortest bond.", "The polarisation is averaged over about 0.1 eV.", "Moments that are too large can reverse the polarisation's sign, as they do in iron.", "In our tests r²SCAN made most magnetic metals' net moments too large, a few by over half. A weak moment can be several times too large, and even a large one may not be real.", "Without a U, r²SCAN can turn an insulating sulfide or selenide with moments into a metal, as r²SCAN did GaV₄S₈ in our tests, though most such metals had no gap in HSE06 either."], "caution": "Some of these results are doubtful; see the notes after them.", "structure": {"cell": {"a": 5.086}, "sites": [["Ni", "3c", 0, 0.5, 0.5], ["Co", "1b", 0.5, 0.5, 0.5], ["S", "4e", 0.2523, 0.2523, 0.2523]], "relaxed_in": "r²SCAN", "starting_structure": "a calculated one from the Alexandria database"}, "values": {"magnetic_order": "ferromagnetic", "kind_of_order_is_decided_in_this_method": true, "net_moment_μB_per_formula_unit": 1.51, "magnetisation_T": 0.13, "site_moments_μB": {"Co": 1.47}, "spin_polarisation_at_fermi_level_percent": 56, "list_of_orders": [{"order": "parallel spins", "energy_meV_per_magnetic_atom": 0}, {"order": "spins opposed in 1/6 of the Co–Co pairs at 5.09 Å", "energy_meV_per_magnetic_atom": 18.3}, {"order": "spins opposed in 1/3 of the Co–Co pairs at 5.09 Å", "energy_meV_per_magnetic_atom": 48}, {"order": "spins opposed in 2/3 of the Co–Co pairs at 5.09 Å", "energy_meV_per_magnetic_atom": 82}, {"order": "spins opposed in all of the Co–Co pairs at 5.09 Å", "energy_meV_per_magnetic_atom": 110}]}, "ground_state": {"method": "r²SCAN", "program": "dft", "energy_above_hull_meV_per_atom": 80}, "notes_on_the_results": {"notes": ["By their coarse meshes of k-points, the list's energies can be several meV off.", "This is the lowest state found from 24 collinear starts. The list's distances and energies, per Co, are from rougher runs with fewer k-points, on the structure relaxed from parallel spins. With the two compared states relaxed and with the full k-points, the best other state of short period (spins opposed in 1/3 of the pairs at 5.09 Å) lies 41 meV per Co higher. An order that turns over less often, as with two layers up and two down, or unevenly, as with one spin in four, lies closer to parallel spins, at +17.4 meV per Co with the full k-points, but isn't counted as the best other state. The list leaves out the state without moments, which lies at +228."]}}